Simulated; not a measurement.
{"formula": "Ca3MgSn", "space_group": "Cmcm", "property": "electric field gradients and quadrupole couplings", "method": {"name": "r²SCAN", "program": "dft", "known_error": "In our tests on 74 crystals, 83 quadrupole couplings of various elements lay typically 10% from the measured ones, and within 25% four times in five, though small ones can be far off."}, "notes": ["The gradients are for atoms at rest. Vzz is the tensor's principal value of largest size. A coupling is the size of eQVzz/h, for the isotope's tabulated quadrupole moment Q (Stone, IAEA, INDC(NDS)-0833, 2021). A site's number counts its element's sites in the structure's order.", "Spin–orbit coupling is left out, which can move the gradients at and beside Sn. In our tests it moved some heavy elements' by next to nothing, and Bi's in Bi₂Se₃ by over half."], "caution": "Some of these results are doubtful; see the notes after them.", "values": {"sites": {"Ca1": {"Vzz_1e21_V_per_m2": 0.75, "asymmetry": 0.98, "isotope": "43Ca", "quadrupole_coupling_size_MHz": 0.744, "highest_NQR_line_MHz": 0.143}, "Ca2": {"Vzz_1e21_V_per_m2": 1.06, "asymmetry": 0.67, "isotope": "43Ca", "quadrupole_coupling_size_MHz": 1.05, "highest_NQR_line_MHz": 0.214}, "Mg": {"Vzz_1e21_V_per_m2": 0.65, "asymmetry": 0.05, "Vzz_axis": "along c", "isotope": "25Mg", "quadrupole_coupling_size_MHz": 3.14, "highest_NQR_line_MHz": 0.942}, "Sn": {"Vzz_1e21_V_per_m2": -7.95, "asymmetry": 0.43}}}, "structure": {"cell": {"a": 5.278, "b": 16.058, "c": 7.194}, "sites": [["Ca", "4c", 0, 0.1973, 0.25], ["Ca", "8f", 0, 0.3894, 0.0092], ["Mg", "4c", 0, 0.9898, 0.25], ["Sn", "4c", 0, 0.8032, 0.25]], "relaxed_in": "r²SCAN", "starting_structure": "a calculated one from the Alexandria database"}, "ground_state": {"method": "r²SCAN", "program": "dft", "energy_above_hull_meV_per_atom": 102, "magnetic_order": "none"}, "notes_on_the_results": {"notes": ["At Ca1, Ca2 and Sn, a coarser mesh of k-points may change the gradient by up to a quarter, or by 0.04 × 10²¹ V/m² where it is small.", "Where the asymmetry is near 1, Vzz's sign and axis say little."]}, "run_times": {"this_property": ["r²SCAN single point with electric field gradients, 2 runs (10 atoms): 13 s (576 k-points) and 22 s (1,344 k-points) on 16 vCPUs (AMD EPYC)."]}}